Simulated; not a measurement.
{"formula": "Hf4ZnGa3", "space_group": "Pmm2", "property": "orbital make-up of the electronic states", "method": {"name": "r²SCAN, with Löwdin's projections of the states", "program": "our DFT code", "known_error": "In our tests on 61 crystals, our DFT code and VASP agreed within 0.05 eV on a centre and 1 point on a share nine times in ten, but another choice of orbitals often changes a share by 10 to 60% of itself, and typically moves a centre by 0.1 eV, or by 0.3 for an early metal's d and 0.7 for a metal's p."}, "notes": ["Our DFT code projects the states on free atoms' orbitals, made orthogonal by Löwdin's method, and our own script averages over energy, so counts and shares are approximate.", "A shell's centre is the mean energy of the middle 80% of its filled states, over all its element's atoms, and its marks are the means around their 10% and 90% points. Its count includes its share of the bonds, so a formally empty shell has one too.", "In our tests against measurement (in arXiv:1505.05245 and arXiv:2007.11150), r²SCAN put the d states of Zn and Cd 1.6 to 3.2 eV too high.", "Energies are from the Fermi level, and states are counted down to −17 eV. A shell may have gaps between its marks, so its centre is a mean and needn't be a level. Weight in a distant band can pull a mark far out, and the centre too.", "Densities of states are of both spins, and are converged to about 5%, except beside narrow peaks and in dips. Those at the Fermi level are averaged over about 0.1 eV, so beside a steep edge they take in its tail.", "The rest of the states lies in shells that aren't named, such as most elements' outer s, or in no orbital, as between the atoms. Most metals' empty p shells aren't projected on, so their neighbours' counts and shares take in part of that weight.", "These states are calculated without spin–orbit coupling, which would split Hf 5d."], "values": {"filled_shells": {"Hf 5d": {"electrons_per_atom": 3.1, "centre_eV": -1.74, "lower_mark_eV": -5.7, "upper_mark_eV": -0.3}, "Zn 3d": {"electrons_per_atom": 9.9, "centre_eV": -7.27, "lower_mark_eV": -7.5, "upper_mark_eV": -7.0}, "Ga 4s": {"electrons_per_atom": 1.1, "centre_eV": -6.9, "lower_mark_eV": -9.3, "upper_mark_eV": -3.2}, "Ga 4p": {"electrons_per_atom": 2.6, "centre_eV": -2.68, "lower_mark_eV": -6.7, "upper_mark_eV": -0.8}}, "states_at_the_fermi_level_per_eV_per_atom": 0.53, "mean_states_per_eV_per_atom_in_ranges_from_the_fermi_level": {"−1.5 to 0 eV": 0.86, "−0.3 to 0 eV": 0.62, "0 to 0.3 eV": 0.53, "0 to 1.5 eV": 0.42}, "shares_at_the_fermi_level_percent": {"Hf 5d": 83, "Ga 4p": 11, "Zn 3d": 1, "the rest": 5}, "states_at_the_fermi_level_per_eV_per_atom_of_its_element": {"Hf 5d": 0.88, "Zn 3d": 0.03, "Ga 4s": 0.006, "Ga 4p": 0.16}}, "structure": {"cell": {"a": 3.756, "b": 3.897, "c": 10.077}, "sites": [["Hf", "1a", 0, 0, 0], ["Hf", "1b", 0, 0.5, 0.5007], ["Hf", "1c", 0.5, 0, 0.2882], ["Hf", "1d", 0.5, 0.5, 0.7877], ["Zn", "1a", 0, 0, 0.7244], ["Ga", "1b", 0, 0.5, 0.2258], ["Ga", "1c", 0.5, 0, 0.5643], ["Ga", "1d", 0.5, 0.5, 0.0631]], "relaxed_in": "r²SCAN", "starting_structure": "a calculated one from the Alexandria database"}, "ground_state": {"method": "r²SCAN", "program": "our DFT code", "energy_above_hull_meV_per_atom": 26, "magnetic_order": "none"}, "notes_on_the_results": {"notes": ["Within 1.5 eV of the Fermi level the density of states, per eV and atom and averaged over about 0.1 eV, is highest (1.10) at −1.25 eV. It stays above half of that from −1.83 to −0.08 eV, which reaches beyond those 1.5 eV. Within 1.5 eV of the Fermi level it is lowest (0.19) at the upper end of that range."]}, "run_times": {"this_property": ["Our DFT code, r²SCAN single point with density of states (8 atoms, 360 k-points, 2,142-point k-mesh for the density of states): 60 s on 16 vCPUs (AMD EPYC)."]}}